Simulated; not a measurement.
{"material": "Hf0.5Zr0.5O2 with Ga on 12.5% of the cation sites and compensating vacancies on 3.12% of the O sites, as a (001) film at -2% biaxial strain", "wanted": "its permittivity, stiffness and piezoelectric constants", "series": ["Hf0.5Zr0.5O2 with 2n Ga on cation sites and n anion vacancies, in a cell of 32 formula units, as a (001) film at -2% strain: the number n changes", "Hf0.5Zr0.5O2 with 4 X on cation sites and 2 anion vacancies, in a cell of 32 formula units, as a (001) film at -2% strain: the element X changes", "Hf0.5Zr0.5O2 with 4 Ga on cation sites and 2 anion vacancies, in a cell of 32 formula units, as a (001) film: the strain changes", "Fluorite oxides with 4 Ga on cation sites and 2 anion vacancies, in a cell of 32 formula units, as a (001) film at -2% strain: the host changes"], "method": "Plane-wave PAW DFT in our DFT code, at 0 K, in a neutral periodic cell of 32 formula units, Hf14Zr14Ga4O62, with a smooth cutoff centred at 570 eV (510 in HSE06). Structures were searched with the learned potential PET-MAD, and relaxed on the forces of r²SCAN+rVV10. The cations are in one fixed quasi-random arrangement. Vacancies and guest anions are on the lowest sites that a search of each stress-free phase found. The search for the tetragonal phase leans against forms in which Hf and Zr lose their eighth bond, so such a form can lie lower. The film is a bulk cell with no surfaces, whose plane is held at this strain from the same composition's stress-free polar phase (positive is tensile). It can stretch and shear out of that plane. The other phases are clamped to that plane, each in the lowest of the orientations that fit it best. One that wasn't found may last in an orientation that fits less well. Values in r²SCAN, PBEsol and LDA are each relaxed again in that functional, on its own lattice. Gaps are between the last filled and the first empty level on four k-points that include Γ, after a search for lower electronic states, and HSE06's are on the r²SCAN+rVV10 structures. Optical permittivities and Born charges are by perturbation theory, on k-points that our DFT code refines. The ions' harmonic response, the stiffness and the Berry phases are by finite differences on the k-point (¼, ¼, ¼).", "definitions": "Permittivities are relative and at fixed strain, stiffnesses are at fixed field, and piezoelectric constants are the proper ones. All are those of one domain, with no part from moving walls, hopping defects or a change of phase. Axes 1, 2 and 3 are x, y and z, which lie along or near each cell's a, b and c. In the polar phase a is the long axis, and c points along the polarisation as counted from the fluorite structure. The tetragonal phase has a cell like the fluorite's, and its fourfold axis is that of its largest shift, which is usually a. d33f is along the normal of the film, with the plane across it clamped. A mean is a third of the trace. Stiffnesses are the slopes of the stress in the strained state, and C13 is that of σ3. The effective polar frequency is that at which one vibration with all the Born charges' strength would give the ions' part of the permittivity. The shifts are means along axis 3, for a field or a strain along it, and linearity is tested only there. Coordinations are Hoppe's effective ones.", "known_errors": ["Mean errors of r²SCAN+rVV10 against measurements at room temperature, with marks that were set beforehand: monoclinic and polar fluorites' static permittivity, 17% on 4 values (mark 25%); bulk yttria-stabilised zirconia's static permittivity, 21% on 4 values (mark 20%) and 44% on 1 change with doping, which misses; doped tetragonal and cubic films' static permittivity, 41% on 6 values (mark 25%), which misses; yttria-stabilised zirconia's optical permittivity, 9% on 1 value (mark 10%).", "For HfO2 and its alloys alone, the sizes were off by these amounts: static permittivity −31 to +145% (8 values).", "For ZrO2 and its alloys alone, the sizes were off by these amounts: static permittivity −11 to +27% (6 values); optical permittivity +9% (1 value).", "Laboratories differ by up to about half on these permittivities. Stiffnesses, piezoelectric constants, strained films and uncompensated vacancies weren't checked against measurements.", "Against denser k-meshes, in one or two doped cells, the semilocal permittivities, stiffnesses and e33 moved by 0.2% at most, and the shears' e by under 2%, but the one k-point splits tetragonal HfO2's two equal principal values by up to 6%.", "In 16 polar cells VASP, along our DFT code's patterns of shifts, differed on average by 2.9% in the ions' part of ε33, 3.7% in e33 and 0.6% in C33.", "In 3 doped hafnias, the standard deviation between two or three quasi-random arrangements was 0 to 2% in the monoclinic phase's mean static permittivity, 1 to 5% in the polar one's, 18 to 39% in the tetragonal one's and 7 to 43% in e33.", "In 5 doped zirconias, the standard deviation between two or three quasi-random arrangements was 0 to 1% in the monoclinic phase's mean static permittivity, 1 to 10% in the polar one's, 2 to 7% in the tetragonal one's and 3 to 32% in e33."], "doubts": ["Some of these results are doubtful; see the notes after them."], "phases": {"polar orthorhombic (Pca2₁)": {"mean_static_permittivity": {"r²SCAN+rVV10": 22.8, "r²SCAN": 23.2, "PBEsol": 24.6, "LDA": 25.8}, "static_permittivity_normal_to_the_film": {"r²SCAN+rVV10": 27.2, "r²SCAN": 27.6, "PBEsol": 29.6, "LDA": 32.4}, "static_permittivity_11_22_33": {"r²SCAN+rVV10": [19.3, 22.0, 27.2], "r²SCAN": [19.3, 22.6, 27.6], "PBEsol": [20.5, 23.7, 29.6], "LDA": [20.9, 24.1, 32.4]}, "mean_optical_permittivity": {"r²SCAN+rVV10": 4.76, "r²SCAN": 4.73, "PBEsol": 5.18, "LDA": 5.19}, "e33_C_per_m2": {"r²SCAN+rVV10": -1.04, "r²SCAN": -0.9, "PBEsol": -1.09, "LDA": -1.42}, "e31_C_per_m2": {"r²SCAN+rVV10": -1.19, "r²SCAN": -1.22, "PBEsol": -1.13, "LDA": -0.83}, "e32_C_per_m2": {"r²SCAN+rVV10": -1.74, "r²SCAN": -1.67, "PBEsol": -1.82, "LDA": -2.48}, "e15_C_per_m2": {"r²SCAN+rVV10": -0.09, "r²SCAN": -0.09, "PBEsol": -0.07, "LDA": -0.08}, "e24_C_per_m2": {"r²SCAN+rVV10": 0.67, "r²SCAN": 0.66, "PBEsol": 0.71, "LDA": 0.92}, "d33f_pm_per_V": {"r²SCAN+rVV10": -2.66, "r²SCAN": -2.27, "PBEsol": -3.01, "LDA": -4.05}, "C11_C22_C33_GPa": {"r²SCAN+rVV10": [377, 371, 391], "r²SCAN": [367, 374, 392], "PBEsol": [360, 353, 373], "LDA": [375, 346, 381]}, "C23_C13_C12_GPa": {"r²SCAN+rVV10": [141, 108, 163], "r²SCAN": [142, 106, 159], "PBEsol": [134, 106, 157], "LDA": [127, 107, 162]}, "C44_C55_C66_GPa": {"r²SCAN+rVV10": [76, 67, 96], "r²SCAN": [75, 63, 94], "PBEsol": [70, 60, 90], "LDA": [70, 60, 86]}, "gap_eV": {"r²SCAN+rVV10": 4.25, "r²SCAN": 4.31, "PBEsol": 3.74, "LDA": 3.72, "HSE06": 5.39}, "lattice_constants_A": {"r²SCAN+rVV10": [5.146, 4.915, 5.125], "r²SCAN": [5.166, 4.926, 5.137], "PBEsol": [5.139, 4.913, 5.121], "LDA": [5.088, 4.875, 5.077]}, "what_explains_them_in_r²SCAN+rVV10": {"angles_deg": [89.7, 89.4, 90.0], "volume_per_cation_site_A3": 32.4, "density_g_per_cm3": 8.083, "by_element": {"Ga": {"coordination": 5.1, "bond_A": 1.955, "bader_charge_e": 2.01, "mean_born_charge_e": 3.46, "shift_against_O_pm_per_MV_per_cm": 0.93, "shift_against_O_pm_per_percent_of_strain": -0.89}, "Hf": {"coordination": 6.5, "bond_A": 2.106, "bader_charge_e": 2.72, "mean_born_charge_e": 5.16, "shift_against_O_pm_per_MV_per_cm": 0.94, "shift_against_O_pm_per_percent_of_strain": -0.5}, "Zr": {"coordination": 6.5, "bond_A": 2.118, "bader_charge_e": 2.68, "mean_born_charge_e": 5.26, "shift_against_O_pm_per_MV_per_cm": 0.96, "shift_against_O_pm_per_percent_of_strain": -0.99}, "O": {"coordination": 3.3, "bond_A": 2.091, "bader_charge_e": -1.35, "mean_born_charge_e": -2.58}}, "mean_stress_in_the_plane_GPa": -8.7, "anions'_mean_polar_shift_A": 0.214, "vacancies'_and_guest_anions'_sites": [{"what": "anion vacancy", "bonded_sites": ["Ga", "Zr", "Zr"], "nearest_dopant_A": 2.1, "nearest_vacancy_A": 2.7}, {"what": "anion vacancy", "bonded_sites": ["Ga", "Zr", "Zr"], "nearest_dopant_A": 2.2, "nearest_vacancy_A": 2.7}], "effective_polar_frequency_per_cm": 303, "ions'_part_of_the_permittivity_33": {"linear": 22.4, "between fields of ±1 MV/cm": 22.5}, "with_the_ions_clamped": {"e33_C_per_m2": 0.49, "C33_GPa": 457}, "ions'_part_of_e33_C_per_m2": {"linear": -1.53, "between strains of ±0.5%": -1.53}}}, "tetragonal (P4₂/nmc)": {"orientation": "It has its fourfold axis in the film's plane.", "mean_static_permittivity": {"r²SCAN+rVV10": 25.9, "r²SCAN": 26.7, "PBEsol": 28.4, "LDA": 26.4}, "static_permittivity_normal_to_the_film": {"r²SCAN+rVV10": 28.4, "r²SCAN": 30.0, "PBEsol": 31.5, "LDA": 29.0}, "static_permittivity's_principal_values": {"r²SCAN+rVV10": [23.3, 25.6, 28.9], "r²SCAN": [23.1, 26.4, 30.5], "PBEsol": [24.5, 27.3, 33.3], "LDA": [23.5, 25.7, 30.0]}, "mean_optical_permittivity": {"r²SCAN+rVV10": 4.8, "r²SCAN": 4.77, "PBEsol": 5.22, "LDA": 5.22}, "gap_eV": {"r²SCAN+rVV10": 4.2, "r²SCAN": 4.22, "PBEsol": 3.66, "LDA": 3.66, "HSE06": 5.34}, "lattice_constants_A": {"r²SCAN+rVV10": [5.146, 4.915, 5.115], "r²SCAN": [5.166, 4.926, 5.126], "PBEsol": [5.139, 4.913, 5.111], "LDA": [5.088, 4.875, 5.071]}, "share_of_Hf_and_Zr_with_eight_bonds_of_those_that_vacancies_allow": {"r²SCAN+rVV10": 0.48, "r²SCAN": 0.38, "PBEsol": 0.43, "LDA": 0.48}, "what_explains_them_in_r²SCAN+rVV10": {"angles_deg": [90.0, 89.4, 90.0], "volume_per_cation_site_A3": 32.34, "density_g_per_cm3": 8.098, "by_element": {"Ga": {"coordination": 4.4, "bond_A": 1.9, "bader_charge_e": 1.98, "mean_born_charge_e": 3.32, "shift_against_O_pm_per_MV_per_cm": 1.15}, "Hf": {"coordination": 6.6, "bond_A": 2.116, "bader_charge_e": 2.72, "mean_born_charge_e": 5.19, "shift_against_O_pm_per_MV_per_cm": 0.84}, "Zr": {"coordination": 6.7, "bond_A": 2.141, "bader_charge_e": 2.69, "mean_born_charge_e": 5.28, "shift_against_O_pm_per_MV_per_cm": 0.92}, "O": {"coordination": 3.2, "bond_A": 2.097, "bader_charge_e": -1.35, "mean_born_charge_e": -2.58}}, "mean_stress_in_the_plane_GPa": -5.6, "anions'_mean_tetragonal_shift_along_a_b_c_A": [0.27, 0.05, 0.05], "vacancies'_and_guest_anions'_sites": [{"what": "anion vacancy", "bonded_sites": ["Ga", "Ga", "Hf", "Zr"], "nearest_dopant_A": 2.0, "nearest_vacancy_A": 3.2}, {"what": "anion vacancy", "bonded_sites": ["Ga", "Hf", "Hf", "Zr"], "nearest_dopant_A": 2.1, "nearest_vacancy_A": 3.2}], "effective_polar_frequency_per_cm": 279, "ions'_part_of_the_permittivity_33": {"linear": 23.5, "between fields of ±1 MV/cm": 23.5}}}, "monoclinic (P2₁/c)": {"orientation": "It has its long axis (when stress-free) along the film's normal and its twofold axis in the film's plane.", "mean_static_permittivity": {"r²SCAN+rVV10": 17.3, "r²SCAN": 17.6, "PBEsol": 18.1, "LDA": 17.4}, "static_permittivity_normal_to_the_film": {"r²SCAN+rVV10": 15.5, "r²SCAN": 15.8, "PBEsol": 16.2, "LDA": 15.4}, "static_permittivity's_principal_values": {"r²SCAN+rVV10": [15.2, 18.0, 18.9], "r²SCAN": [15.4, 18.4, 19.0], "PBEsol": [15.9, 18.8, 19.7], "LDA": [15.2, 17.8, 19.0]}, "mean_optical_permittivity": {"r²SCAN+rVV10": 4.63, "r²SCAN": 4.6, "PBEsol": 5.02, "LDA": 5.03}, "gap_eV": {"r²SCAN+rVV10": 4.23, "r²SCAN": 4.25, "PBEsol": 3.72, "LDA": 3.71, "HSE06": 5.37}, "lattice_constants_A": {"r²SCAN+rVV10": [5.146, 4.915, 5.343], "r²SCAN": [5.166, 4.926, 5.361], "PBEsol": [5.139, 4.913, 5.346], "LDA": [5.088, 4.875, 5.303]}, "what_explains_them_in_r²SCAN+rVV10": {"angles_deg": [97.9, 89.0, 90.0], "volume_per_cation_site_A3": 33.46, "density_g_per_cm3": 7.828, "by_element": {"Ga": {"coordination": 5.1, "bond_A": 1.947, "bader_charge_e": 2.02, "mean_born_charge_e": 3.49, "shift_against_O_pm_per_MV_per_cm": 0.52}, "Hf": {"coordination": 6.5, "bond_A": 2.105, "bader_charge_e": 2.71, "mean_born_charge_e": 5.11, "shift_against_O_pm_per_MV_per_cm": 0.43}, "Zr": {"coordination": 6.3, "bond_A": 2.112, "bader_charge_e": 2.67, "mean_born_charge_e": 5.17, "shift_against_O_pm_per_MV_per_cm": 0.42}, "O": {"coordination": 3.3, "bond_A": 2.088, "bader_charge_e": -1.34, "mean_born_charge_e": -2.55}}, "mean_stress_in_the_plane_GPa": -6.8, "vacancies'_and_guest_anions'_sites": [{"what": "anion vacancy", "bonded_sites": ["Ga", "Hf", "Zr"], "nearest_dopant_A": 2.1, "nearest_vacancy_A": 5.5}, {"what": "anion vacancy", "bonded_sites": ["Ga", "Zr", "Zr"], "nearest_dopant_A": 2.0, "nearest_vacancy_A": 5.5}], "effective_polar_frequency_per_cm": 356, "ions'_part_of_the_permittivity_33": {"linear": 11.0, "between fields of ±1 MV/cm": 11.0}}}}, "changes": {"from": "Hf0.5Zr0.5O2 with Ga on 12.5% of the cation sites and compensating vacancies on 3.12% of the O sites, as a (001) film at 0% biaxial strain", "the polar phase's static permittivity normal to the film": {"r²SCAN+rVV10": 0.2, "PBEsol": 0.8, "LDA": 2.2, "methods_agree_on_the_sign": "too close to tell", "note": "In at least one method the other case's polar cell is far from its pure phase."}, "the polar phase's e33, in C/m²": {"r²SCAN+rVV10": 0.24, "PBEsol": 0.2, "LDA": 0.07, "methods_agree_on_the_sign": "yes", "note": "In at least one method the other case's polar cell is far from its pure phase."}, "the polar phase's d33 with its plane clamped, in pm/V": {"r²SCAN+rVV10": 0.73, "PBEsol": 0.55, "LDA": -0.07, "methods_agree_on_the_sign": "no", "note": "In at least one method the other case's polar cell is far from its pure phase."}, "the tetragonal phase's static permittivity normal to the film, with its fourfold axis in the film's plane": {"r²SCAN+rVV10": 0.5, "r²SCAN": 1.7, "PBEsol": 2.0, "LDA": -1.5, "methods_agree_on_the_sign": "no", "note": "In at least one method the other case's tetragonal cell is far from its pure phase."}, "the monoclinic phase's static permittivity normal to the film, with its long axis (when stress-free) along the film's normal and its twofold axis in the film's plane": {"r²SCAN+rVV10": -0.3, "PBEsol": -0.3, "LDA": -0.2, "methods_agree_on_the_sign": "too close to tell"}}, "r²SCAN+rVV10_structure_of_the_polar_phase": {"cell_A": [[10.293, 0.0, 0.0], [0.0, 9.829, 0.0], [0.114, 0.045, 10.248]], "fractional_positions": {"Ga": "0.9948 0.9940 0.9866; 0.7882 0.4981 0.7418; 0.4674 0.5018 0.4830; 0.4999 0.2859 0.2699", "Hf": "0.9810 0.9897 0.5038; 0.0225 0.7674 0.2489; 0.9905 0.4971 0.4982; 0.0112 0.2554 0.7556; 0.7353 0.7518 0.4966; 0.7394 0.2765 0.5292; 0.5126 0.7322 0.7308; 0.5205 0.7579 0.2431; 0.4745 0.4835 0.0115; 0.5096 0.2676 0.7535; 0.2818 0.9972 0.2454; 0.2367 0.7603 0.0024; 0.2356 0.7654 0.5005; 0.2275 0.2521 0.0041", "Zr": "0.0143 0.7609 0.7551; 0.9821 0.4901 0.0043; 0.0133 0.2523 0.2560; 0.7581 0.9868 0.7568; 0.7674 0.9780 0.2408; 0.7326 0.7343 0.9781; 0.7633 0.4853 0.2613; 0.7307 0.2691 0.0089; 0.4948 0.9813 0.9782; 0.4904 0.9955 0.5007; 0.2652 0.9894 0.7507; 0.2640 0.4912 0.7504; 0.2587 0.4916 0.2519; 0.2368 0.2598 0.5033", "O": "0.8623 0.8542 0.8721; 0.8799 0.8546 0.6256; 0.8755 0.8451 0.3754; 0.9028 0.8928 0.1185; 0.9293 0.5937 0.8280; 0.8196 0.5864 0.5667; 0.9378 0.5874 0.3164; 0.8122 0.5836 0.0795; 0.8575 0.3589 0.8756; 0.8975 0.3632 0.6288; 0.8637 0.3509 0.3834; 0.8812 0.3491 0.1306; 0.9173 0.0978 0.8476; 0.8221 0.1008 0.5945; 0.9120 0.0947 0.3355; 0.6092 0.8647 0.8550; 0.6338 0.8868 0.6157; 0.6244 0.9023 0.3665; 0.6452 0.8865 0.1038; 0.6804 0.6338 0.8109; 0.5682 0.6423 0.5572; 0.6864 0.6627 0.3168; 0.5636 0.6525 0.0686; 0.5960 0.3669 0.9048; 0.6596 0.3824 0.6716; 0.6118 0.3805 0.3988; 0.6163 0.3906 0.1463; 0.6592 0.1143 0.8927; 0.5794 0.1574 0.5846; 0.6986 0.1460 0.1666; 0.3669 0.8527 0.8730; 0.3839 0.8536 0.6215; 0.3746 0.8616 0.3705; 0.3956 0.8542 0.1184; 0.4308 0.5816 0.8296; 0.3215 0.5961 0.5726; 0.4344 0.5911 0.3116; 0.3072 0.5851 0.0724; 0.3555 0.3487 0.8782; 0.3933 0.3611 0.6254; 0.3630 0.3675 0.3816; 0.3771 0.3436 0.1344; 0.4337 0.0865 0.8090; 0.3210 0.0901 0.5683; 0.4555 0.1094 0.3196; 0.3381 0.0924 0.0631; 0.1140 0.8976 0.8847; 0.1313 0.8975 0.6279; 0.1210 0.9051 0.3787; 0.1553 0.8881 0.1364; 0.1833 0.6633 0.8227; 0.0705 0.6622 0.5750; 0.1823 0.6634 0.3279; 0.0614 0.6646 0.0712; 0.1104 0.3912 0.8763; 0.1373 0.3945 0.6253; 0.1145 0.3914 0.3758; 0.1279 0.3896 0.1258; 0.1782 0.1560 0.8243; 0.0681 0.1568 0.5755; 0.1879 0.1610 0.3166; 0.0598 0.1449 0.0754"}}, "notes_on_the_results": {"doubts": ["In every method the tetragonal cell has distorted with the cell's own period, and only 38 to 48% of the Hf and Zr that could have eight bonds keep them. That can halve its permittivity."]}, "run_times": ["one phase's search with PET-MAD, and its r²SCAN+rVV10 relaxations in our DFT code, 3 runs (94 atoms): 1,280 to 2,510 s each on 4 vCPUs (AMD EPYC).", "one phase's search with PET-MAD, and its r²SCAN+rVV10 relaxations in our DFT code, 3 runs (94 atoms): 2,542 to 5,238 s each on 8 vCPUs (AMD EPYC, Intel Xeon).", "one phase's r²SCAN+rVV10 relaxations in our DFT code as a clamped film, with starts and steps from PET-MAD, 3 runs (94 atoms): 156 to 421 s each on 8 vCPUs (AMD EPYC, Intel Xeon).", "r²SCAN+rVV10 relaxations and responses to fields and strains, for 3 phases, in our DFT code (94 atoms): 4,692 s on 16 vCPUs (Intel Xeon).", "the phases relaxed again in r²SCAN, in our DFT code, with steps from PET-MAD (94 atoms): 294 s on 8 vCPUs (AMD EPYC).", "r²SCAN relaxations and responses to fields and strains, for 3 phases, in our DFT code (94 atoms): 1,345 s on 16 vCPUs (AMD EPYC).", "the phases relaxed again in PBEsol, in our DFT code, with steps from PET-MAD (94 atoms): 292 s on 8 vCPUs (AMD EPYC).", "PBEsol relaxations and responses to fields and strains, for 3 phases, in our DFT code (94 atoms): 1,514 s on 16 vCPUs (Intel Xeon).", "the phases relaxed again in LDA, in our DFT code, with steps from PET-MAD (94 atoms): 487 s on 8 vCPUs (Intel Xeon).", "LDA relaxations and responses to fields and strains, for 3 phases, in our DFT code (94 atoms): 2,816 s on 16 vCPUs (Intel Xeon).", "HSE06 single points in our DFT code, with a search for lower electronic states (94 atoms): 28 s on one H100."]}